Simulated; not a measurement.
{"formula": "NbRh", "space_group": "P4/mmm", "property": "vacancy", "of": {"defect": "Nb vacancy", "charge": 0}, "method": {"name": "r²SCAN supercell, relaxed in a fixed cell", "program": "dft", "known_error": "In 25 pure metals the vacancy's energy was 0.3 eV from the measured one on average and up to 1.1 eV off; no alloy or metallic compound was checked, and of magnetic compounds only two oxides, whose O vacancies were 0.3 and 0.9 eV too high."}, "notes": ["It is in a supercell of 48 atoms that repeats every 9.6 Å.", "In the compound the chemical potential of Nb is at most its element's, and wherever it is lower, the vacancy costs less by as much."], "values": {"formation_energy_with_its_atom_put_in_its_element_eV": 2.1, "the_same_with_no_atom_moved_eV": 2.85, "element_as": "bcc Nb (space group Im-3m)", "change_of_net_moment_muB": 0.0}, "structure": {"cell": {"a": 2.849, "c": 3.851}, "sites": [["Nb", "1a", 0, 0, 0], ["Rh", "1d", 0.5, 0.5, 0.5]], "relaxed_in": "r²SCAN", "starting_structure": "a measured one from the Crystallography Open Database"}, "ground_state": {"method": "r²SCAN", "program": "dft", "energy_above_hull_meV_per_atom": 0, "magnetic_order": "none"}, "notes_on_the_results": {"notes": ["Relaxing moves the nearest atoms: 8 Rh by 0.01 Å inwards on average; 4 Nb by 0.10 to 0.43 Å inwards. The distances that shorten by 0.4 Å or more, to under 3.6 Å, are 2 Nb–Nb from 4.03 to 3.58 Å and 2 Rh–Rh from 3.85 to 3.29 Å.", "A learned potential (PET-OMat) gave DFT its first guess, and found no other low minimum by pushing the atoms around this vacancy. From the undistorted crystal, DFT reached the same energy."]}, "run_times": {"this_property": ["The learned potential PET-OMat, relaxations of a supercell with a vacancy (47 atoms, 1 defect position): 26 s on 16 vCPUs (AMD EPYC).", "r²SCAN relaxation in a fixed cell, 3 runs (3×3×3 k-mesh): from 2.8 min (48 atoms, 5 steps) to 7.5 min (47 atoms, 11 steps) on 16 vCPUs (AMD EPYC), summing to 15 min.", "r²SCAN single point, 6 runs (47 atoms): from 25 s (3×3×3 k-mesh) to 6.2 min (210 k-points) on 16 vCPUs (AMD EPYC), summing to 13 min.", "r²SCAN single point, 2 runs (2 atoms): 3 s (648 k-points) and 32 s (5,040 k-points) on 4 vCPUs (AMD EPYC).", "Together these used 7.7 vCPU-hours.", "Its runs, timed or not, include those on the perfect crystal, but not any shared ones behind its element's energy."]}}